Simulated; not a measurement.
{"series": "dissociative adsorption, as the cover of the other sites changes (reaction: SiH₃CH₃(g) → SiH₃* + CH₃*; crystal: Ge; face: (001)-2×1; at the two atoms of one dimer (bare Ge and bare Ge))", "what_changes": "the cover of the other sites", "about": "These values are gathered from the members' own records, and the series may have further members that aren't given here. A pair of members is compared in the methods that have both. The methods disagree on it if two put it in opposite orders, each by more than any stated margin, and it's otherwise too close to tell if one is within that margin. Signs are counted likewise. A percentage is null where the mean size is within the margin. Agreement between methods doesn't show that they're right.", "quantities": [{"quantity": "the barrier from the lowest earlier minimum on the surface to the saddle, in eV", "methods_and_checks": ["Plane-wave PAW DFT on slabs in the DFT code, with no zero-point terms. A learned potential proposed the structures, r²SCAN+rVV10 converged them, and any other method is a single point on those. This sort of step missed our check against measurements. Against 3 measured activation energies of hydrides' and HCl's sticking on Si(001) and Ge(001), with zero-point terms added and the lowest of our mechanisms for each, r²SCAN+rVV10 was off by 0.33 eV on average (98% of their mean size), and too low in each. On the same structures the error was 0.26 eV (77%) in HSE06-D3(BJ), 0.21 eV (62%) in rev-vdW-DF2, 0.19 eV (57%) in RPBE. An apparent activation energy of sticking is only a rough measure of the saddle's energy from the gas. RPBE has no dispersion term, so can put a state that dispersion binds, as it does a large adsorbed molecule, far too high. The methods' agreement is therefore also counted without it. A value “on a cluster” is a hybrid's on the slab, corrected to the named method on a cluster that is cut from it, and so isn't independent of that hybrid's."], "members": [{"member": "Cl", "note": "Its own record lists a doubt.", "r²SCAN+rVV10": 1.67, "HSE06-D3(BJ)": 1.68, "rev-vdW-DF2": 1.73, "RPBE": 1.64, "ωB97M-V on a cluster": 1.78}, {"member": "H", "r²SCAN+rVV10": 1.49, "HSE06-D3(BJ)": 1.55, "rev-vdW-DF2": 1.59, "RPBE": 1.56, "ωB97M-V on a cluster": 1.67}], "agreement": {"margin": 0.03, "all methods but RPBE and ωB97M-V on a cluster": {"on_each_member's_sign": {"agree": 2, "disagree": 0}, "on_each_pair's_order": {"agree": 1, "disagree": 0}}, "all methods": {"on_each_member's_sign": {"agree": 2, "disagree": 0}, "on_each_pair's_order": {"agree": 1, "disagree": 0}}, "HSE06-D3(BJ) against r²SCAN+rVV10": {"on_each_member's_sign": {"agree": 2, "disagree": 0}, "on_each_pair's_order": {"agree": 1, "disagree": 0}, "mean_difference": 0.035, "mean_absolute_difference_as_percent_of_the_mean_size": 2.2, "mean_absolute_difference_in_changes_between_members_as_percent_of_their_mean_size": 27.8}, "rev-vdW-DF2 against r²SCAN+rVV10": {"on_each_member's_sign": {"agree": 2, "disagree": 0}, "on_each_pair's_order": {"agree": 1, "disagree": 0}, "mean_difference": 0.08, "mean_absolute_difference_as_percent_of_the_mean_size": 5.1, "mean_absolute_difference_in_changes_between_members_as_percent_of_their_mean_size": 22.2}, "RPBE against r²SCAN+rVV10": {"on_each_member's_sign": {"agree": 2, "disagree": 0}, "on_each_pair's_order": {"agree": 1, "disagree": 0}, "mean_difference": 0.02, "mean_absolute_difference_as_percent_of_the_mean_size": 3.2, "mean_absolute_difference_in_changes_between_members_as_percent_of_their_mean_size": 55.6}, "ωB97M-V on a cluster against r²SCAN+rVV10": {"on_each_member's_sign": {"agree": 2, "disagree": 0}, "on_each_pair's_order": {"agree": 1, "disagree": 0}, "mean_difference": 0.145, "mean_absolute_difference_as_percent_of_the_mean_size": 9.2, "mean_absolute_difference_in_changes_between_members_as_percent_of_their_mean_size": 38.9}}}, {"quantity": "the largest rise on the whole way from the reactants to the products, any desorption included, in eV", "methods_and_checks": ["Plane-wave PAW DFT on slabs in the DFT code, with no zero-point terms. A learned potential proposed the structures, r²SCAN+rVV10 converged them, and any other method is a single point on those. This sort of step missed our check against measurements. Against 3 measured activation energies of hydrides' and HCl's sticking on Si(001) and Ge(001), with zero-point terms added and the lowest of our mechanisms for each, r²SCAN+rVV10 was off by 0.33 eV on average (98% of their mean size), and too low in each. On the same structures the error was 0.26 eV (77%) in HSE06-D3(BJ), 0.21 eV (62%) in rev-vdW-DF2, 0.19 eV (57%) in RPBE. An apparent activation energy of sticking is only a rough measure of the saddle's energy from the gas. RPBE has no dispersion term, so can put a state that dispersion binds, as it does a large adsorbed molecule, far too high. The methods' agreement is therefore also counted without it. A value “on a cluster” is a hybrid's on the slab, corrected to the named method on a cluster that is cut from it, and so isn't independent of that hybrid's."], "members": [{"member": "Cl", "note": "Its own record lists a doubt.", "r²SCAN+rVV10": 1.67, "HSE06-D3(BJ)": 1.68, "rev-vdW-DF2": 1.73, "RPBE": 1.64, "ωB97M-V on a cluster": 1.78}, {"member": "H", "r²SCAN+rVV10": 1.49, "HSE06-D3(BJ)": 1.55, "rev-vdW-DF2": 1.59, "RPBE": 1.73, "ωB97M-V on a cluster": 1.67}], "agreement": {"margin": 0.03, "all methods but RPBE and ωB97M-V on a cluster": {"on_each_member's_sign": {"agree": 2, "disagree": 0}, "on_each_pair's_order": {"agree": 1, "disagree": 0}}, "all methods": {"on_each_member's_sign": {"agree": 2, "disagree": 0}, "on_each_pair's_order": {"agree": 0, "disagree": 1}}, "HSE06-D3(BJ) against r²SCAN+rVV10": {"on_each_member's_sign": {"agree": 2, "disagree": 0}, "on_each_pair's_order": {"agree": 1, "disagree": 0}, "mean_difference": 0.035, "mean_absolute_difference_as_percent_of_the_mean_size": 2.2, "mean_absolute_difference_in_changes_between_members_as_percent_of_their_mean_size": 27.8}, "rev-vdW-DF2 against r²SCAN+rVV10": {"on_each_member's_sign": {"agree": 2, "disagree": 0}, "on_each_pair's_order": {"agree": 1, "disagree": 0}, "mean_difference": 0.08, "mean_absolute_difference_as_percent_of_the_mean_size": 5.1, "mean_absolute_difference_in_changes_between_members_as_percent_of_their_mean_size": 22.2}, "RPBE against r²SCAN+rVV10": {"on_each_member's_sign": {"agree": 2, "disagree": 0}, "on_each_pair's_order": {"agree": 0, "disagree": 1}, "mean_difference": 0.105, "mean_absolute_difference_as_percent_of_the_mean_size": 8.5, "mean_absolute_difference_in_changes_between_members_as_percent_of_their_mean_size": 150.0}, "ωB97M-V on a cluster against r²SCAN+rVV10": {"on_each_member's_sign": {"agree": 2, "disagree": 0}, "on_each_pair's_order": {"agree": 1, "disagree": 0}, "mean_difference": 0.145, "mean_absolute_difference_as_percent_of_the_mean_size": 9.2, "mean_absolute_difference_in_changes_between_members_as_percent_of_their_mean_size": 38.9}}}, {"quantity": "the saddle's energy from the gas, in eV", "methods_and_checks": ["Plane-wave PAW DFT on slabs in the DFT code, with no zero-point terms. A learned potential proposed the structures, r²SCAN+rVV10 converged them, and any other method is a single point on those. This sort of step missed our check against measurements. Against 3 measured activation energies of hydrides' and HCl's sticking on Si(001) and Ge(001), with zero-point terms added and the lowest of our mechanisms for each, r²SCAN+rVV10 was off by 0.33 eV on average (98% of their mean size), and too low in each. On the same structures the error was 0.26 eV (77%) in HSE06-D3(BJ), 0.21 eV (62%) in rev-vdW-DF2, 0.19 eV (57%) in RPBE. An apparent activation energy of sticking is only a rough measure of the saddle's energy from the gas. RPBE has no dispersion term, so can put a state that dispersion binds, as it does a large adsorbed molecule, far too high. The methods' agreement is therefore also counted without it. A value “on a cluster” is a hybrid's on the slab, corrected to the named method on a cluster that is cut from it, and so isn't independent of that hybrid's."], "members": [{"member": "Cl", "note": "Its own record lists a doubt.", "r²SCAN+rVV10": 0.72, "HSE06-D3(BJ)": 0.64, "rev-vdW-DF2": 0.9, "RPBE": 1.65, "ωB97M-V on a cluster": 0.78}, {"member": "H", "r²SCAN+rVV10": 1.0, "HSE06-D3(BJ)": 0.94, "rev-vdW-DF2": 1.15, "RPBE": 1.73, "ωB97M-V on a cluster": 1.1}], "agreement": {"margin": 0.03, "all methods but RPBE and ωB97M-V on a cluster": {"on_each_member's_sign": {"agree": 2, "disagree": 0}, "on_each_pair's_order": {"agree": 1, "disagree": 0}}, "all methods": {"on_each_member's_sign": {"agree": 2, "disagree": 0}, "on_each_pair's_order": {"agree": 1, "disagree": 0}}, "HSE06-D3(BJ) against r²SCAN+rVV10": {"on_each_member's_sign": {"agree": 2, "disagree": 0}, "on_each_pair's_order": {"agree": 1, "disagree": 0}, "mean_difference": -0.07, "mean_absolute_difference_as_percent_of_the_mean_size": 8.1, "mean_absolute_difference_in_changes_between_members_as_percent_of_their_mean_size": 7.1}, "rev-vdW-DF2 against r²SCAN+rVV10": {"on_each_member's_sign": {"agree": 2, "disagree": 0}, "on_each_pair's_order": {"agree": 1, "disagree": 0}, "mean_difference": 0.165, "mean_absolute_difference_as_percent_of_the_mean_size": 19.2, "mean_absolute_difference_in_changes_between_members_as_percent_of_their_mean_size": 10.7}, "RPBE against r²SCAN+rVV10": {"on_each_member's_sign": {"agree": 2, "disagree": 0}, "on_each_pair's_order": {"agree": 1, "disagree": 0}, "mean_difference": 0.83, "mean_absolute_difference_as_percent_of_the_mean_size": 96.5, "mean_absolute_difference_in_changes_between_members_as_percent_of_their_mean_size": 71.4}, "ωB97M-V on a cluster against r²SCAN+rVV10": {"on_each_member's_sign": {"agree": 2, "disagree": 0}, "on_each_pair's_order": {"agree": 1, "disagree": 0}, "mean_difference": 0.08, "mean_absolute_difference_as_percent_of_the_mean_size": 9.3, "mean_absolute_difference_in_changes_between_members_as_percent_of_their_mean_size": 14.3}}}, {"quantity": "the adsorption energy, in eV", "methods_and_checks": ["Plane-wave PAW DFT on slabs in the DFT code, with no zero-point terms. A learned potential proposed the structures, r²SCAN+rVV10 converged them, and any other method is a single point on those. This sort of step missed our check against measurements. Against 3 measured activation energies of hydrides' and HCl's sticking on Si(001) and Ge(001), with zero-point terms added and the lowest of our mechanisms for each, r²SCAN+rVV10 was off by 0.33 eV on average (98% of their mean size), and too low in each. On the same structures the error was 0.26 eV (77%) in HSE06-D3(BJ), 0.21 eV (62%) in rev-vdW-DF2, 0.19 eV (57%) in RPBE. An apparent activation energy of sticking is only a rough measure of the saddle's energy from the gas. RPBE has no dispersion term, so can put a state that dispersion binds, as it does a large adsorbed molecule, far too high. The methods' agreement is therefore also counted without it. A value “on a cluster” is a hybrid's on the slab, corrected to the named method on a cluster that is cut from it, and so isn't independent of that hybrid's."], "members": [{"member": "Cl", "note": "Its own record lists a doubt.", "r²SCAN+rVV10": -0.94, "HSE06-D3(BJ)": -1.04, "rev-vdW-DF2": -0.82, "RPBE": 0.02, "ωB97M-V on a cluster": -0.99}, {"member": "H", "r²SCAN+rVV10": -0.49, "HSE06-D3(BJ)": -0.61, "rev-vdW-DF2": -0.44, "RPBE": 0.17, "ωB97M-V on a cluster": -0.57}], "agreement": {"margin": 0.03, "all methods but RPBE and ωB97M-V on a cluster": {"on_each_member's_sign": {"agree": 2, "disagree": 0}, "on_each_pair's_order": {"agree": 1, "disagree": 0}}, "all methods": {"on_each_member's_sign": {"agree": 0, "disagree": 1, "too_close_to_tell": 1}, "on_each_pair's_order": {"agree": 1, "disagree": 0}}, "HSE06-D3(BJ) against r²SCAN+rVV10": {"on_each_member's_sign": {"agree": 2, "disagree": 0}, "on_each_pair's_order": {"agree": 1, "disagree": 0}, "mean_difference": -0.11, "mean_absolute_difference_as_percent_of_the_mean_size": 15.4, "mean_absolute_difference_in_changes_between_members_as_percent_of_their_mean_size": 4.4}, "rev-vdW-DF2 against r²SCAN+rVV10": {"on_each_member's_sign": {"agree": 2, "disagree": 0}, "on_each_pair's_order": {"agree": 1, "disagree": 0}, "mean_difference": 0.085, "mean_absolute_difference_as_percent_of_the_mean_size": 11.9, "mean_absolute_difference_in_changes_between_members_as_percent_of_their_mean_size": 15.6}, "RPBE against r²SCAN+rVV10": {"on_each_member's_sign": {"agree": 0, "disagree": 1, "too_close_to_tell": 1}, "on_each_pair's_order": {"agree": 1, "disagree": 0}, "mean_difference": 0.81, "mean_absolute_difference_as_percent_of_the_mean_size": 113.3, "mean_absolute_difference_in_changes_between_members_as_percent_of_their_mean_size": 66.7}, "ωB97M-V on a cluster against r²SCAN+rVV10": {"on_each_member's_sign": {"agree": 2, "disagree": 0}, "on_each_pair's_order": {"agree": 1, "disagree": 0}, "mean_difference": -0.065, "mean_absolute_difference_as_percent_of_the_mean_size": 9.1, "mean_absolute_difference_in_changes_between_members_as_percent_of_their_mean_size": 6.7}}}, {"quantity": "the reaction energy, in eV", "methods_and_checks": ["Plane-wave PAW DFT on slabs in the DFT code, with no zero-point terms. A learned potential proposed the structures, r²SCAN+rVV10 converged them, and any other method is a single point on those. This sort of step missed our check against measurements. Against 3 measured activation energies of hydrides' and HCl's sticking on Si(001) and Ge(001), with zero-point terms added and the lowest of our mechanisms for each, r²SCAN+rVV10 was off by 0.33 eV on average (98% of their mean size), and too low in each. On the same structures the error was 0.26 eV (77%) in HSE06-D3(BJ), 0.21 eV (62%) in rev-vdW-DF2, 0.19 eV (57%) in RPBE. An apparent activation energy of sticking is only a rough measure of the saddle's energy from the gas. RPBE has no dispersion term, so can put a state that dispersion binds, as it does a large adsorbed molecule, far too high. The methods' agreement is therefore also counted without it. A value “on a cluster” is a hybrid's on the slab, corrected to the named method on a cluster that is cut from it, and so isn't independent of that hybrid's."], "members": [{"member": "Cl", "note": "Its own record lists a doubt.", "r²SCAN+rVV10": -1.79, "HSE06-D3(BJ)": -1.92, "rev-vdW-DF2": -1.4, "RPBE": -0.76, "ωB97M-V on a cluster": -1.87}, {"member": "H", "r²SCAN+rVV10": -1.57, "HSE06-D3(BJ)": -1.7, "rev-vdW-DF2": -1.21, "RPBE": -0.78, "ωB97M-V on a cluster": -1.66}], "agreement": {"margin": 0.03, "all methods but RPBE and ωB97M-V on a cluster": {"on_each_member's_sign": {"agree": 2, "disagree": 0}, "on_each_pair's_order": {"agree": 1, "disagree": 0}}, "all methods": {"on_each_member's_sign": {"agree": 2, "disagree": 0}, "on_each_pair's_order": {"agree": 0, "disagree": 0, "too_close_to_tell": 1}}, "HSE06-D3(BJ) against r²SCAN+rVV10": {"on_each_member's_sign": {"agree": 2, "disagree": 0}, "on_each_pair's_order": {"agree": 1, "disagree": 0}, "mean_difference": -0.13, "mean_absolute_difference_as_percent_of_the_mean_size": 7.7, "mean_absolute_difference_in_changes_between_members_as_percent_of_their_mean_size": 0.0}, "rev-vdW-DF2 against r²SCAN+rVV10": {"on_each_member's_sign": {"agree": 2, "disagree": 0}, "on_each_pair's_order": {"agree": 1, "disagree": 0}, "mean_difference": 0.375, "mean_absolute_difference_as_percent_of_the_mean_size": 22.3, "mean_absolute_difference_in_changes_between_members_as_percent_of_their_mean_size": 13.6}, "RPBE against r²SCAN+rVV10": {"on_each_member's_sign": {"agree": 2, "disagree": 0}, "on_each_pair's_order": {"agree": 0, "disagree": 0, "too_close_to_tell": 1}, "mean_difference": 0.91, "mean_absolute_difference_as_percent_of_the_mean_size": 54.2, "mean_absolute_difference_in_changes_between_members_as_percent_of_their_mean_size": 109.1}, "ωB97M-V on a cluster against r²SCAN+rVV10": {"on_each_member's_sign": {"agree": 2, "disagree": 0}, "on_each_pair's_order": {"agree": 1, "disagree": 0}, "mean_difference": -0.085, "mean_absolute_difference_as_percent_of_the_mean_size": 5.1, "mean_absolute_difference_in_changes_between_members_as_percent_of_their_mean_size": 4.5}}}]}